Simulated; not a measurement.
{"formula": "Rb2LiNbS4", "space_group": "Fddd", "property": "refractive index and optical absorption", "method": {"name": "r²SCAN+rVV10 by independent particles, moved to HSE06's gap, without excitons, local fields, phonons or spin–orbit coupling", "program": "dft", "known_error": "In our tests on 54 crystals with direct gaps over 1.2 eV, it missed the refractive index measured below the gap by 3% on average, while Abbe numbers were about a quarter too high, and absorption near the edge was often only half the measured."}, "notes": ["The onsets share the error of HSE06's gap. In our tests on 150 semiconductors to which it gave 1 to 4 eV, HSE06 missed the measured gap by 0.3 eV on average, and was up to about 1 eV too narrow in ionic ones.", "The remaining notes are on the crystal's structure and ground state.", "The gap in r²SCAN+rVV10 is typically 20 to 30% too narrow, by our tests."], "caution": "The crystal's structure or ground state is in some doubt; see the notes after the results.", "values": {"refractive_index_at_long_wavelengths": 2.08, "electronic_permittivity": 4.34, "refractive_index_at_589_nm": 2.21, "refractive_index_at_589_nm_by_polarisation": {"along a": 2.26, "along b": 2.2, "along c": 2.15}, "birefringence_at_long_wavelengths": 0.087, "birefringence_at_589_nm": 0.112, "abbe_number": 11, "onset_of_direct_absorption_at_1_per_μm_eV": 3.26, "onset_above_band_gap_eV": 0.13, "onset_of_direct_absorption_at_10_per_μm_eV": 3.56, "direct_absorption_at_589_nm_per_μm": 0, "efficiency_of_an_ideal_solar_cell_0.5_μm_thick_by_direct_absorption_percent": 2.4}, "structure": {"origin_choice": 2, "cell": {"a": 5.816, "b": 13.294, "c": 23.58}, "sites": [["Rb", "16g", 0.125, 0.125, 0.3014], ["Li", "8a", 0.125, 0.125, 0.125], ["Nb", "8b", 0.125, 0.125, 0.625], ["S", "32h", 0.1095, 0.2758, 0.8216]], "relaxed_in": "r²SCAN+rVV10", "starting_structure": "a calculated one from the Alexandria database"}, "ground_state": {"method": "r²SCAN+rVV10", "program": "dft", "energy_above_hull_meV_per_atom": 28, "magnetic_order": "none"}, "notes_on_the_results": {"notes": ["Every transition is moved up by 0.63 eV, which makes the least direct gap 3.22 eV, as in HSE06. The band gap in HSE06 is 3.13 eV, and without phonons nothing is absorbed between the two.", "The transition across r²SCAN+rVV10's least direct gap, at Γ, is forbidden or nearly so: its Kane energy 2|p|²/m is under 0.01 eV. The first transition at that point whose mean Kane energy is 1 eV or more lies 1.37 eV higher.", "Some polarisation reaches 1 per μm at 3.24 eV, and at 3.59 eV all of them do, a spread of 0.35 eV. By axis, it is first reached at 3.24 eV along a, 3.48 eV along b and 3.59 eV along c.", "Up to 10 eV, the mean ε₂, smoothed by 0.1 eV, has 5 peaks, of which the lowest in energy and the most prominent are 4.7 at 4.1 eV, 5.4 at 4.9 eV, 5.3 at 6.5 eV and 3.3 at 8.2 eV.", "Sunlight (AM1.5G) offers 1.2 mA/cm² above the band gap of 3.13 eV, of which a film 500 nm thick on a mirror, with no reflection at its front, absorbs 0.9 by direct transitions. With only the radiative loss of a perfect absorber with that gap, a film's efficiency would be 2.4%.", "The remaining notes are on the crystal's structure and ground state.", "The crystal lies 28 meV per atom above another structure of this formula, a measured one (COD 1535648) in space group P-1."]}, "run_times": {"this_property": ["HSE06 single point with band energies (16 atoms, 30 k-points, bands at 4 k-points): 28 s on 16 vCPUs (Intel Xeon).", "r²SCAN+rVV10 single point with independent-particle optics (16 atoms, 48 k-points, 24-point k-mesh for the optics, 149 bands, k·p interpolation between the k-points): 1.7 min on 4 vCPUs (Intel Xeon).", "r²SCAN+rVV10 single point with independent-particle optics (16 atoms, 48 k-points, 1 k-point for the optics, 45 empty bands): 54 s on 4 vCPUs (Intel Xeon).", "Together these used 18 vCPU-minutes."]}}